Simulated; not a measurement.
{"formula": "C3H5CuIN3S", "space_group": "P2_1/c", "property": "spin–orbit splittings at the band edges", "method": {"name": "r²SCAN with spin–orbit coupling", "program": "dft", "known_error": "In our tests on 11 semiconductors with no atom heavier than tellurium, r²SCAN's split-off energies were typically 5% under the measured ones (in Carrier and Wei, arXiv:cond-mat/0403409), while its gaps are usually too narrow, and its spin splittings have had only one test against measurement (Sakano et al., arXiv:1205.3005)."}, "notes": ["The bands, and so the gap, were made self-consistent with spin–orbit coupling, with no atom moved.", "The crystal has an inversion, which with time reversal keeps every level twofold, so no band's spins are split.", "Coordinates of k are in the reciprocal axes of the conventional cell.", "The remaining notes are on the crystal's structure and ground state.", "r²SCAN binds monovalent Cu in halides too weakly against divalent Cu and the metal, by 0.3 to 0.5 eV for each Cu atom in our tests against measurement. So it makes the real CuCl, CuBr and CuI unstable, and halides with less Cu too stable.", "r²SCAN+rVV10 puts Cu's and Ag's filled d levels too high, so such a compound's gap is typically 0.6 to 1.1 eV too narrow, and can close."], "structure": {"cell": {"a": 5.662, "b": 13.086, "c": 10.913, "beta": 114.9}, "sites": [["Cu", "4e", 0.2288, 0.0009, 0.4871], ["C", "4e", 0.2505, 0.7212, 0.2349], ["C", "4e", 0.3739, 0.1155, 0.254], ["C", "4e", 0.4099, 0.133, 0.0628], ["N", "4e", 0.1868, 0.0647, 0.1528], ["N", "4e", 0.2075, 0.0744, 0.0335], ["N", "4e", 0.4826, 0.6603, 0.3047], ["H", "4e", 0.0497, 0.0168, 0.1581], ["H", "4e", 0.1689, 0.7403, 0.3061], ["H", "4e", 0.1101, 0.6774, 0.1506], ["H", "4e", 0.3005, 0.7083, 0.6978], ["H", "4e", 0.4832, 0.1583, 0.9914], ["S", "4e", 0.4367, 0.1242, 0.4203], ["I", "4e", 0.179, 0.0893, 0.6921]], "relaxed_in": "r²SCAN+rVV10", "starting_structure": "a measured one from the Crystallography Open Database"}, "values": {"r²SCAN_gap_without_the_coupling_eV": 2.61, "r²SCAN_gap_with_the_coupling_eV": 2.56, "valence_top_at": "zone-boundary point k = (0.5, 0, 0)", "conduction_bottom_at": "near k = (0.33, 0, −0.25)", "valence_spin_splitting_meV": 0, "valence_spin_splitting_coefficient_α_eV_Å": 0, "conduction_spin_splitting_meV": 0, "conduction_spin_splitting_coefficient_α_eV_Å": 0}, "ground_state": {"method": "r²SCAN+rVV10", "program": "dft", "energy_above_hull_meV_per_atom": 214, "magnetic_order": "none"}, "notes_on_the_results": {"notes": ["Without the coupling, neither edge is a threefold level that lies clear of the other bands, so no split-off energy is given."]}, "run_times": {"this_property": ["r²SCAN single point, 2 runs (56 atoms): 11 s (20 k-points) and 21 s (60 k-points) on 16 vCPUs (AMD EPYC).", "r²SCAN single point with band energies, 3 runs (56 atoms, 20 k-points): from 17 s (bands at 20 k-points) to 32 s (bands at 57 k-points) on 16 vCPUs (AMD EPYC), summing to 71 s.", "r²SCAN+SOC single point with band energies (56 atoms, 20 k-points, with a search for the band edges over many further k-points): 55 s on 16 vCPUs (AMD EPYC).", "Together these used 42 vCPU-minutes."]}}